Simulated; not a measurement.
{"formula": "Cr(NH3)2HP2O7·3H2O", "space_group": "P-1", "property": "refractive index and optical absorption", "method": {"name": "r²SCAN+U+rVV10 by independent particles, moved to HSE06's gap, without excitons, local fields, phonons or spin–orbit coupling", "program": "dft", "known_error": "We have no test on magnets, and in our tests on 54 other crystals with direct gaps over 1.2 eV, it missed the refractive index measured below the gap by 3% on average."}, "notes": ["In a magnet one shift for all transitions is crude, and those within an ion's own shell, which colour many such crystals, are missing.", "The onsets share the error of HSE06's gap. In our tests on 44 magnetic insulators of 3d metals, HSE06 missed the measured gap, mostly an edge of absorption, by 0.7 eV on average, and was usually too wide.", "Coordinates of k are in the reciprocal axes of the conventional cell.", "The remaining notes are on the crystal's structure and ground state.", "In our tests on oxides, the gap in r²SCAN with a U missed measured ones by 0.5 eV on average, and was about as often too wide as too narrow.", "r²SCAN+U+rVV10 can choose the wrong magnetic order, or give one to a crystal that really has none."], "caution": "The crystal's structure or ground state is in some doubt; see the notes after the results.", "values": {"refractive_index_at_long_wavelengths": 1.57, "electronic_permittivity": 2.45, "refractive_index_at_589_nm": 1.58, "refractive_index_at_589_nm_by_polarisation": {"at 43° from b": 1.57, "at 21° from a": 1.58, "at 31° from c": 1.59}, "birefringence_at_long_wavelengths": 0.018, "birefringence_at_589_nm": 0.02, "abbe_number": 68, "onset_of_direct_absorption_at_1_per_μm_eV": 5.99, "onset_above_band_gap_eV": 0.14, "onset_of_direct_absorption_at_10_per_μm_eV": 7.0, "direct_absorption_at_589_nm_per_μm": 0, "efficiency_of_an_ideal_solar_cell_0.5_μm_thick_by_direct_absorption_percent": 0.0}, "structure": {"cell": {"a": 6.865, "b": 8.098, "c": 9.52, "alpha": 104.48, "beta": 100.36, "gamma": 101.82}, "sites": [["N", "2i", 0.1626, 0.4292, 0.3898], ["N", "2i", 0.3126, 0.2124, -0.0054], ["H", "2i", 0.0437, 0.3414, 0.4051], ["H", "2i", 0.0456, 0.6918, 0.0237], ["H", "2i", 0.1079, 0.2937, 0.7192], ["H", "2i", 0.1381, 0.729, 0.888], ["H", "2i", 0.1178, 0.5415, 0.3893], ["H", "2i", 0.2079, 0.0964, 0.9324], ["H", "2i", 0.2078, 0.211, 0.5931], ["H", "2i", 0.2217, 0.9286, 0.5041], ["H", "2i", 0.2795, 0.4648, 0.4833], ["H", "2i", 0.297, 0.646, 0.2021], ["H", "2i", 0.3204, 0.2959, 0.9308], ["H", "2i", 0.4513, 0.1826, 0.0134], ["H", "2i", 0.4749, 0.3878, 0.7597], ["Cr", "2i", 0.2462, 0.3197, 0.1964], ["P", "2i", 0.2189, 0.9646, 0.278], ["P", "2i", 0.3805, 0.8257, 0.7109], ["O", "2i", 0.0172, 0.6564, 0.9133], ["O", "2i", 0.1219, 0.0769, 0.1961], ["O", "2i", 0.1193, 0.7683, 0.2133], ["O", "2i", 0.2223, 0.0285, 0.4464], ["O", "2i", 0.212, 0.8048, 0.5757], ["O", "2i", 0.2289, 0.3142, 0.6787], ["O", "2i", 0.3148, 0.845, 0.8549], ["O", "2i", 0.3786, 0.5589, 0.1846], ["O", "2i", 0.4517, 0.9874, 0.2652], ["O", "2i", 0.5033, 0.3168, 0.3221]], "relaxed_in": "r²SCAN+U+rVV10 (U = 1 eV on Cr)", "starting_structure": "a calculated one from the Materials Project"}, "ground_state": {"method": "r²SCAN+U+rVV10", "program": "dft", "energy_above_hull_meV_per_atom": 25, "magnetic_order": "antiferromagnetic", "kind_of_order_is_decided_in_this_method": false}, "notes_on_the_results": {"notes": ["Every transition is moved up by 1.59 eV, which makes the least direct gap 5.87 eV, as in HSE06. That is also its band gap, to within 0.02 eV.", "The transition across r²SCAN+U+rVV10's least direct gap, at the zone-boundary point k = (0.5, 0, 0), is forbidden or nearly so: its Kane energy 2|p|²/m is under 0.01 eV. No transition at that point up to 3.0 eV higher has a mean Kane energy of 1 eV.", "Some polarisation reaches 1 per μm at 5.87 eV, and at 6.05 eV all of them do, a spread of 0.18 eV. The first polarisation lies at 35° from c and the last at 21° from c, 49° apart. In between, the strongest absorption falls back to 0.73 per μm, at 5.94 eV.", "Up to 13 eV, the mean ε₂, smoothed by 0.1 eV, has peaks of 1.0 at 7.7 eV and 1.4 at 9.0 eV.", "The remaining notes are on the crystal's structure and ground state.", "The magnetic order is undecided, since the lowest states are too close to rank with confidence.", "The gap depends on the order: in r²SCAN+U+rVV10 and on the same k-points, another state, with a net moment of 3.0 μB per formula unit, has a gap that is 0.07 eV narrower."]}, "run_times": {"this_property": ["HSE06 single point with band energies (56 atoms, 12 k-points, bands at 6 k-points, spin-polarised): 53 s on 16 vCPUs (AMD EPYC).", "r²SCAN+U+rVV10 single point with independent-particle optics (56 atoms, 96 k-points, 242 bands, k·p interpolation between the k-points, spin-polarised): 3.1 min on 16 vCPUs (AMD EPYC).", "r²SCAN+U+rVV10 single point with independent-particle optics (56 atoms, 96 k-points, 1 k-point for the optics, 91 empty bands, spin-polarised): 6.1 min on 16 vCPUs (Intel Xeon).", "Together these used 2.7 vCPU-hours."]}}